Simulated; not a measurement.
{"formula": "CsTlCrO4", "space_group": "P2_1/m", "property": "refractive index and optical absorption", "method": {"name": "r²SCAN by independent particles, moved to HSE06's gap, without excitons, local fields, phonons or spin–orbit coupling", "program": "dft", "known_error": "In our tests on 54 crystals with direct gaps over 1.2 eV, it missed the refractive index measured below the gap by 3% on average, while Abbe numbers were about a quarter too high, and absorption near the edge was often only half the measured."}, "notes": ["If p, d or f levels of Tl form a band edge, spin–orbit coupling mixes them, which can brighten a weak or forbidden transition, though not one that parity forbids, and can shrink the spread between polarisations.", "The chromate ion also absorbs light below this gap, by an excitation within the ion, so the gap is no edge of absorption. The onsets and the Abbe number are then too high, and the index too low.", "The onsets share the error of HSE06's gap. We have no test on chromates, and in our tests on 35 oxides of other early transition metals with wide gaps, HSE06 lay 1.0 eV above the measured edge of absorption on average.", "Coordinates of k are in the reciprocal axes of the conventional cell.", "The remaining notes are on the crystal's structure and ground state.", "In a chromate or an alkali metal's vanadate, the gap in r²SCAN can be too wide, as four were by 15 to 23% in our tests."], "caution": "Some of these results are doubtful; see the notes after them.", "values": {"refractive_index_at_long_wavelengths": 2.04, "electronic_permittivity": 4.17, "refractive_index_at_589_nm": 2.13, "refractive_index_at_589_nm_by_polarisation": {"at 31° from c": 2.05, "at 18° from a": 2.16, "along b": 2.18}, "birefringence_at_long_wavelengths": 0.099, "birefringence_at_589_nm": 0.133, "abbe_number": 15, "onset_of_direct_absorption_at_1_per_μm_eV": 3.46, "onset_above_band_gap_eV": 0.01, "onset_of_direct_absorption_at_10_per_μm_eV": 3.91, "direct_absorption_at_589_nm_per_μm": 0, "efficiency_of_an_ideal_solar_cell_0.5_μm_thick_by_direct_absorption_percent": 1.4}, "structure": {"cell": {"a": 5.653, "b": 6.034, "c": 8.268, "beta": 102.67}, "sites": [["Cs", "2e", 0.1849, 0.25, 0.1164], ["Tl", "2e", 0.7998, 0.25, 0.4734], ["Cr", "2e", 0.4179, 0.25, 0.7275], ["O", "2e", 0.3522, 0.25, 0.5209], ["O", "2e", 0.7144, 0.25, 0.7893], ["O", "4f", 0.3053, 0.026, 0.7942]], "relaxed_in": "r²SCAN", "starting_structure": "a calculated one from the Alexandria database"}, "ground_state": {"method": "r²SCAN", "program": "dft", "energy_above_hull_meV_per_atom": 6, "magnetic_order": "none"}, "notes_on_the_results": {"notes": ["Every transition is moved up by 0.74 eV, which makes the least direct gap 3.46 eV, as in HSE06. That is also its band gap.", "The transition across r²SCAN's least direct gap, at the zone-boundary point k = (0.5, 0, −0.5), is weak: its Kane energy 2|p|²/m is 0.62 eV, as a mean over polarisations. The first transition at that point whose mean Kane energy is 1 eV or more lies 1.99 eV higher.", "Some polarisation reaches 1 per μm at 3.46 eV, and at 3.81 eV all of them do, a spread of 0.35 eV. The first polarisation lies along b and the last at 51° from c, 90° apart.", "Up to 10 eV, the mean ε₂, smoothed by 0.1 eV, has peaks of 5.0 at 4.5 eV, 4.5 at 6.3 eV, 8.6 at 7.9 eV and 3.6 at 9.2 eV.", "Spin–orbit coupling, which is left out, narrows the least direct gap by 0.07 eV, and may move the onsets by as much."]}, "run_times": {"this_property": ["HSE06 single point with band energies (14 atoms, 36 k-points, bands at 7 k-points): 11 s on 16 vCPUs (AMD EPYC).", "r²SCAN single point with independent-particle optics (14 atoms, 60 k-points, 124 bands, k·p interpolation between the k-points): 86 s on 4 vCPUs (Intel Xeon).", "r²SCAN single point with independent-particle optics (14 atoms, 60 k-points, 1 k-point for the optics, 36 empty bands): 27 s on 4 vCPUs (Intel Xeon).", "Together these used 10 vCPU-minutes."]}}